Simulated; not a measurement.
{"formula": "BaAl2O(BO3)2", "space_group": "R32", "property": "Seebeck coefficient against doping and temperature", "of": {"carriers": "electrons"}, "method": {"name": "Boltzmann equation at a constant relaxation time, on r²SCAN's bands with spin–orbit coupling", "program": "The DFT code and BoltzTraP2 26.3.1", "known_error": "In our only tests with gaps over 1 eV in r²SCAN, on three oxides and TiCoSb, whose gaps reach 2.2 eV, it fell short of all 14 measured coefficients, typically by a third. Our checks add no k-points between the lines that a note describes, so a value can occasionally be off by several times what they show, above all where many bands cross near an edge, as in a supercell."}, "notes": ["Each mass is that of one parabolic band with as many electrons and the same conductivity or Seebeck coefficient.", "The values without an axis are for grains of all orientations side by side.", "While one sign of carrier conducts, the coefficient depends on how the relaxation time changes with energy, and not on its length. The second set of values has scattering in proportion to the density of states, which in doped crystals missed measurements by more, nearly always falling short, and sometimes had the wrong sign.", "The highest power factor is sought among the dopings of 10¹⁷ to 10²¹ per cm³ that give the coefficient the carriers' own sign, and leave the Fermi level within 0.5 eV of the gap.", "Doping only moves the Fermi level in the static crystal's bands, which is crude at 10²¹ per cm³. Phonon drag and polarons are left out, and whether the crystal can be so doped or so heated isn't calculated.", "The remaining notes are on the crystal's structure and ground state.", "The gap in r²SCAN is typically 20 to 30% too narrow, by our tests."], "caution": "Some of these results are doubtful; see the notes after them.", "values": {"net_doping_per_cm3": [1e+18, 1e+19, 1e+20, 1e+21], "seebeck_coefficient_microvolt_per_K": {"300 K": [-415, -223, -74, null], "600 K": [-505, -309, -132, null], "900 K": [-558, -361, -175, null]}, "seebeck_coefficient_with_scattering_by_density_of_states_microvolt_per_K": {"300 K": [-371, -183, -49, null], "600 K": [-459, -264, -96, null], "900 K": [-510, -314, -133, null]}, "seebeck_coefficient_by_axis_microvolt_per_K": {"a": {"300 K": [-415, -223, -74, null], "600 K": [-505, -309, -132, null], "900 K": [-558, -361, -175, null]}, "c": {"300 K": [-415, -223, -74, null], "600 K": [-505, -309, -132, null], "900 K": [-557, -360, -174, null]}}, "conductivity_over_relaxation_time_1e18_per_ohm_m_s": {"300 K": [0.051, 0.51, 5.0, null], "600 K": [0.05, 0.5, 4.9, null], "900 K": [0.049, 0.49, 4.8, null]}, "conductivity_over_relaxation_time_by_axis_1e18_per_ohm_m_s": {"a": {"300 K": [0.05, 0.5, 4.8, null], "600 K": [0.049, 0.49, 4.8, null], "900 K": [0.048, 0.48, 4.7, null]}, "c": {"300 K": [0.054, 0.53, 5.2, null], "600 K": [0.053, 0.52, 5.1, null], "900 K": [0.051, 0.51, 5.0, null]}}, "fermi_level_above_the_conduction_band_bottom_eV": {"300 K": [-0.06, 0.01, 0.14, null], "600 K": [-0.17, -0.05, 0.12, null], "900 K": [-0.31, -0.13, 0.09, null]}, "conductivity_mass_in_electron_masses": {"300 K": [0.55, 0.55, 0.57, null], "600 K": [0.56, 0.56, 0.58, null], "900 K": [0.57, 0.58, 0.59, null]}, "seebeck_mass_in_electron_masses": {"300 K": [0.54, 0.54, 0.55, null], "600 K": [0.55, 0.55, 0.55, null], "900 K": [0.55, 0.55, 0.55, null]}, "highest_power_factor_over_relaxation_time_1e10_W_per_m_K2_s": {"300 K": 3.1, "600 K": 8.5, "900 K": 15}, "doping_at_that_power_factor_per_cm3": {"300 K": 4e+19, "600 K": 1e+20, "900 K": 2e+20}, "seebeck_coefficient_at_that_power_factor_microvolt_per_K": {"300 K": -128, "600 K": -135, "900 K": -137}, "gap_of_these_bands_eV": 5.27}, "structure": {"cell": {"a": 5.022, "c": 24.519}, "sites": [["Ba", "3a", 0, 0, 0], ["Al", "6c", 0, 0, 0.4315], ["B", "6c", 0, 0, 0.2632], ["O", "3b", 0, 0, 0.5], ["O", "18f", 0.0269, 0.5748, 0.9328]], "relaxed_in": "r²SCAN", "starting_structure": "a calculated one from the Materials Project"}, "ground_state": {"method": "r²SCAN", "program": "dft", "energy_above_hull_meV_per_atom": 18, "magnetic_order": "none"}, "notes_on_the_results": {"notes": ["The bands have a gap of 5.27 eV, against a gap of 5.27 eV without spin–orbit coupling.", "Within 0.3 eV of their bottom, the conduction bands have minima at Γ (one valley).", "The sums count the calculated bands' states within 1.2 eV of the band edges, with BoltzTraP2's limit on the Fermi function's argument (fd._FD_XMAX) set to 60. For the second set, our script finds the mean squared velocity at each energy in bins of 0.005 meV, on up to eight randomly shifted k-meshes.", "BoltzTraP2 interpolated the bands from 239 k-points that symmetry leaves distinct, and misses further points near the edges by about 1 meV. The crystal's lattice planes lie up to 8.2 Å apart, so each k-point near a band edge was put on a line of 16 across the zone, at right angles to those planes. As a check, the sums were repeated with lines of half as many, and with a Fourier series that is smoother from one line to the next, each time with other random shifts. That changes the given tables of Seebeck coefficients and conductivities by 1% or less, with a coefficient's size taken as at least 86 μV/K and at most 500.", "A null Seebeck coefficient at one doping is where the Fermi level would lie over 0.5 eV beyond the gap, which wasn't calculated."]}, "run_times": {"this_property": ["r²SCAN+SOC single point with band energies, 3 runs (12 atoms, 64 k-points): from 8 s (bands at 16 k-points) to 24 s (bands at 52 k-points) on 16 vCPUs (AMD EPYC), summing to 46 s.", "r²SCAN+SOC single point with band energies (12 atoms, 64 k-points, bands at 170 k-points): 3.7 min on 4 vCPUs (Intel Xeon).", "BoltzTraP2, band interpolation and Boltzmann transport, 3 runs (12 atoms, 16 bands): from 21 s (163 irreducible k-points) to 30 s (239 irreducible k-points) on 4 vCPUs (AMD EPYC), summing to 73 s.", "BoltzTraP2, band interpolation and search for valleys (12 atoms, 16 bands, 75 irreducible k-points): 3 s on 4 vCPUs (Intel Xeon).", "Together these used 32 vCPU-minutes."]}}